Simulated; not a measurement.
{"material": "ZrO2 with Sn on 3.12% of the cation sites and uncompensated vacancies on 3.12% of the O sites, stress-free", "wanted": "its permittivity, stiffness and piezoelectric constants", "series": ["ZrO2 with 1 Sn on cation sites and n uncompensated anion vacancies, in a cell of 32 formula units, stress-free: the number n changes", "ZrO2 with 1 X on cation sites and 2 uncompensated anion vacancies, in a cell of 32 formula units, stress-free: the element X changes", "ZrO2 with n Sn on cation sites and 2 uncompensated anion vacancies, in a cell of 32 formula units, stress-free: the number n changes"], "method": "Plane-wave PAW DFT in our DFT code, at 0 K, in a neutral periodic cell of 32 formula units, Zr31SnO62, with a smooth cutoff centred at 570 eV (510 in HSE06). Structures were searched with the learned potential PET-MAD, and relaxed on the forces of r²SCAN+rVV10. The cations are in one fixed quasi-random arrangement. Vacancies and guest anions are on the lowest sites that a search of each stress-free phase found. The search for the tetragonal phase leans against forms in which Hf and Zr lose their eighth bond, so such a form can lie lower. The cell's edges are relaxed and its angles held, but for the monoclinic one. Values in r²SCAN, PBEsol, LDA and HSE06 are each relaxed again in that functional, on its own lattice. Gaps are between the last filled and the first empty level on four k-points that include Γ, after a search for lower electronic states. Optical permittivities and Born charges are by perturbation theory, on k-points that our DFT code refines. The ions' harmonic response, the stiffness and the Berry phases are by finite differences on the k-point (¼, ¼, ¼), and in HSE06 on those four points.", "definitions": "Permittivities are relative and at fixed strain, stiffnesses are at fixed field, and piezoelectric constants are the proper ones. All are those of one domain, with no part from moving walls, hopping defects or a change of phase. Axes 1, 2 and 3 are x, y and z, which lie along or near each cell's a, b and c. In the polar phase a is the long axis, and c points along the polarisation as counted from the fluorite structure. The tetragonal phase has a cell like the fluorite's, and its fourfold axis is that of its largest shift, which is usually a. d33f is along c, with the plane across it clamped. A mean is a third of the trace. The effective polar frequency is that at which one vibration with all the Born charges' strength would give the ions' part of the permittivity. The shifts are means along axis 3, for a field or a strain along it, and linearity is tested only there. Coordinations are Hoppe's effective ones.", "known_errors": ["Mean errors of r²SCAN+rVV10 against measurements at room temperature, with marks that were set beforehand: monoclinic and polar fluorites' static permittivity, 17% on 4 values (mark 25%); bulk yttria-stabilised zirconia's static permittivity, 21% on 4 values (mark 20%) and 44% on 1 change with doping, which misses; doped tetragonal and cubic films' static permittivity, 41% on 6 values (mark 25%), which misses; yttria-stabilised zirconia's optical permittivity, 9% on 1 value (mark 10%).", "For HfO2 and its alloys alone, the sizes were off by these amounts: static permittivity −31 to +145% (8 values).", "For ZrO2 and its alloys alone, the sizes were off by these amounts: static permittivity −11 to +27% (6 values); optical permittivity +9% (1 value).", "Laboratories differ by up to about half on these permittivities. Stiffnesses, piezoelectric constants, strained films and uncompensated vacancies weren't checked against measurements.", "Against denser k-meshes, in one or two doped cells, the semilocal permittivities, stiffnesses and e33 moved by 0.2% at most, and the shears' e by under 2%, but the one k-point splits tetragonal HfO2's two equal principal values by up to 6%.", "In 16 polar cells VASP, along our DFT code's patterns of shifts, differed on average by 2.9% in the ions' part of ε33, 3.7% in e33 and 0.6% in C33.", "In 3 doped hafnias, the standard deviation between two or three quasi-random arrangements was 0 to 2% in the monoclinic phase's mean static permittivity, 1 to 5% in the polar one's, 18 to 39% in the tetragonal one's and 7 to 43% in e33.", "In 5 doped zirconias, the standard deviation between two or three quasi-random arrangements was 0 to 1% in the monoclinic phase's mean static permittivity, 1 to 10% in the polar one's, 2 to 7% in the tetragonal one's and 3 to 32% in e33."], "phases": {"polar orthorhombic (Pca2₁)": {"mean_static_permittivity": {"r²SCAN+rVV10": 27.1, "r²SCAN": 28.3, "PBEsol": 28.3, "LDA": 26.5, "HSE06": 26.6}, "static_permittivity_11_22_33": {"r²SCAN+rVV10": [23.7, 28.4, 29.2], "r²SCAN": [24.9, 29.8, 30.2], "PBEsol": [24.7, 30.4, 29.9], "LDA": [23.0, 28.3, 28.1], "HSE06": [23.1, 28.0, 28.7]}, "mean_optical_permittivity": {"r²SCAN+rVV10": 5.45, "r²SCAN": 5.42, "PBEsol": 5.97, "LDA": 5.97, "HSE06": 5.0}, "e33_C_per_m2": {"r²SCAN+rVV10": -1.88, "r²SCAN": -1.68, "PBEsol": -1.76, "LDA": -2.02, "HSE06": -1.55}, "e31_C_per_m2": {"r²SCAN+rVV10": -1.89, "r²SCAN": -2.12, "PBEsol": -1.74, "LDA": -1.39, "HSE06": -2.17}, "e32_C_per_m2": {"r²SCAN+rVV10": -2.25, "r²SCAN": -2.21, "PBEsol": -2.12, "LDA": -2.08, "HSE06": -2.08}, "e15_C_per_m2": {"r²SCAN+rVV10": -0.36, "r²SCAN": -0.44, "PBEsol": -0.35, "LDA": -0.24, "HSE06": -0.44}, "e24_C_per_m2": {"r²SCAN+rVV10": 0.72, "r²SCAN": 0.73, "PBEsol": 0.77, "LDA": 0.76, "HSE06": 0.64}, "d33_pm_per_V": {"r²SCAN+rVV10": -3.2, "r²SCAN": -2.3, "PBEsol": -3.0, "LDA": -4.2, "HSE06": -1.9}, "d31_pm_per_V": {"r²SCAN+rVV10": -3.0, "r²SCAN": -4.4, "PBEsol": -2.6, "LDA": -0.8, "HSE06": -5.0}, "d32_pm_per_V": {"r²SCAN+rVV10": -4.3, "r²SCAN": -4.0, "PBEsol": -4.2, "LDA": -4.1, "HSE06": -3.4}, "d15_pm_per_V": {"r²SCAN+rVV10": -4.5, "r²SCAN": -5.9, "PBEsol": -4.5, "LDA": -2.8, "HSE06": -6.0}, "d24_pm_per_V": {"r²SCAN+rVV10": 8.8, "r²SCAN": 9.1, "PBEsol": 10.0, "LDA": 9.4, "HSE06": 7.7}, "d33f_pm_per_V": {"r²SCAN+rVV10": -5.44, "r²SCAN": -4.79, "PBEsol": -5.28, "LDA": -5.93, "HSE06": -4.27}, "C11_C22_C33_GPa": {"r²SCAN+rVV10": [343, 352, 344], "r²SCAN": [322, 353, 348], "PBEsol": [336, 341, 332], "LDA": [371, 356, 339], "HSE06": [320, 368, 360]}, "C23_C13_C12_GPa": {"r²SCAN+rVV10": [114, 99, 131], "r²SCAN": [115, 93, 121], "PBEsol": [114, 102, 131], "LDA": [119, 117, 151], "HSE06": [118, 90, 120]}, "C44_C55_C66_GPa": {"r²SCAN+rVV10": [82, 82, 110], "r²SCAN": [80, 75, 104], "PBEsol": [77, 77, 106], "LDA": [82, 86, 114], "HSE06": [84, 74, 107]}, "Hill_bulk_and_shear_moduli_GPa": {"r²SCAN+rVV10": [192, 100], "r²SCAN": [186, 96], "PBEsol": [189, 95], "LDA": [204, 101], "HSE06": [188, 99]}, "gap_eV": {"r²SCAN+rVV10": 1.81, "r²SCAN": 1.82, "PBEsol": 1.54, "LDA": 1.5, "HSE06": 2.42}, "lattice_constants_A": {"r²SCAN+rVV10": [5.281, 5.055, 5.09], "r²SCAN": [5.298, 5.068, 5.105], "PBEsol": [5.266, 5.045, 5.078], "LDA": [5.222, 5.01, 5.037], "HSE06": [5.281, 5.053, 5.092]}, "what_explains_them_in_r²SCAN+rVV10": {"volume_per_cation_site_A3": 33.97, "density_g_per_cm3": 6.017, "by_element": {"Sn": {"coordination": 5.0, "bond_A": 2.468, "bader_charge_e": 0.6, "mean_born_charge_e": 2.09, "shift_against_O_pm_per_MV_per_cm": 0.88, "shift_against_O_pm_per_percent_of_strain": -2.43}, "Zr": {"coordination": 6.5, "bond_A": 2.14, "bader_charge_e": 2.67, "mean_born_charge_e": 5.41, "shift_against_O_pm_per_MV_per_cm": 0.98, "shift_against_O_pm_per_percent_of_strain": -1.31}, "O": {"coordination": 3.3, "bond_A": 2.141, "bader_charge_e": -1.35, "mean_born_charge_e": -2.74}}, "largest_shear_stress_that_the_held_shape_leaves_GPa": 0.8, "anions'_mean_polar_shift_A": 0.279, "vacancies'_and_guest_anions'_sites": [{"what": "anion vacancy", "bonded_sites": ["Sn", "Zr", "Zr", "Zr"], "nearest_dopant_A": 2.2, "nearest_vacancy_A": 3.4}, {"what": "anion vacancy", "bonded_sites": ["Sn", "Zr", "Zr"], "nearest_dopant_A": 2.0, "nearest_vacancy_A": 3.4}], "effective_polar_frequency_per_cm": 296, "ions'_part_of_the_permittivity_33": {"linear": 23.8, "between fields of ±1 MV/cm": 23.8}, "with_the_ions_clamped": {"e33_C_per_m2": 0.66, "C33_GPa": 405}, "ions'_part_of_e33_C_per_m2": {"linear": -2.54, "between strains of ±0.5%": -2.54}}}, "tetragonal (P4₂/nmc)": {"mean_static_permittivity": {"r²SCAN+rVV10": 46.0, "r²SCAN": 50.5, "PBEsol": 49.6, "LDA": 39.6, "HSE06": 47.5}, "static_permittivity's_principal_values": {"r²SCAN+rVV10": [19.8, 55.1, 63.2], "r²SCAN": [19.6, 61.3, 70.7], "PBEsol": [21.3, 58.8, 68.7], "LDA": [22.3, 45.9, 50.5], "HSE06": [19.8, 57.0, 65.7]}, "mean_optical_permittivity": {"r²SCAN+rVV10": 5.43, "r²SCAN": 5.41, "PBEsol": 5.96, "LDA": 5.98, "HSE06": 5.03}, "Hill_bulk_and_shear_moduli_GPa": {"r²SCAN+rVV10": [185, 62]}, "gap_eV": {"r²SCAN+rVV10": 1.78, "r²SCAN": 1.77, "PBEsol": 1.45, "LDA": 1.4, "HSE06": 2.32}, "lattice_constants_A": {"r²SCAN+rVV10": [5.202, 5.084, 5.086], "r²SCAN": [5.229, 5.096, 5.097], "PBEsol": [5.179, 5.073, 5.075], "LDA": [5.109, 5.034, 5.038], "HSE06": [5.205, 5.079, 5.079]}, "share_of_Hf_and_Zr_with_eight_bonds_of_those_that_vacancies_allow": {"r²SCAN+rVV10": 1.0, "r²SCAN": 0.99, "PBEsol": 1.0, "LDA": 1.0, "HSE06": 0.99}, "what_explains_them_in_r²SCAN+rVV10": {"volume_per_cation_site_A3": 33.63, "density_g_per_cm3": 6.077, "by_element": {"Sn": {"coordination": 3.7, "bond_A": 2.331, "bader_charge_e": 0.49, "mean_born_charge_e": 1.81, "shift_against_O_pm_per_MV_per_cm": 1.05}, "Zr": {"coordination": 6.5, "bond_A": 2.147, "bader_charge_e": 2.68, "mean_born_charge_e": 5.47, "shift_against_O_pm_per_MV_per_cm": 2.36}, "O": {"coordination": 3.3, "bond_A": 2.15, "bader_charge_e": -1.35, "mean_born_charge_e": -2.76}}, "largest_shear_stress_that_the_held_shape_leaves_GPa": 0.2, "anions'_mean_tetragonal_shift_along_a_b_c_A": [0.27, 0.03, 0.04], "vacancies'_and_guest_anions'_sites": [{"what": "anion vacancy", "bonded_sites": ["Sn", "Zr", "Zr", "Zr"], "nearest_dopant_A": 2.1, "nearest_vacancy_A": 3.3}, {"what": "anion vacancy", "bonded_sites": ["Sn", "Zr", "Zr", "Zr"], "nearest_dopant_A": 2.1, "nearest_vacancy_A": 3.3}], "effective_polar_frequency_per_cm": 217, "ions'_part_of_the_permittivity_33": {"linear": 57.5, "between fields of ±1 MV/cm": 57.6}}}, "monoclinic (P2₁/c)": {"mean_static_permittivity": {"r²SCAN+rVV10": 20.0, "r²SCAN": 20.4, "PBEsol": 20.9, "LDA": 19.8, "HSE06": 19.7}, "static_permittivity's_principal_values": {"r²SCAN+rVV10": [16.7, 21.1, 22.2], "r²SCAN": [17.1, 21.5, 22.6], "PBEsol": [17.5, 22.0, 23.3], "LDA": [16.5, 20.8, 22.0], "HSE06": [16.8, 20.5, 21.7]}, "mean_optical_permittivity": {"r²SCAN+rVV10": 5.13, "r²SCAN": 5.1, "PBEsol": 5.59, "LDA": 5.59, "HSE06": 4.73}, "Hill_bulk_and_shear_moduli_GPa": {"r²SCAN+rVV10": [185, 87]}, "gap_eV": {"r²SCAN+rVV10": 1.83, "r²SCAN": 1.83, "PBEsol": 1.51, "LDA": 1.48, "HSE06": 2.43}, "lattice_constants_A": {"r²SCAN+rVV10": [5.326, 5.133, 5.204], "r²SCAN": [5.351, 5.153, 5.204], "PBEsol": [5.315, 5.126, 5.193], "LDA": [5.266, 5.086, 5.16], "HSE06": [5.337, 5.147, 5.181]}, "what_explains_them_in_r²SCAN+rVV10": {"angles_deg": [90.0, 90.0, 99.2], "volume_per_cation_site_A3": 35.11, "density_g_per_cm3": 5.821, "by_element": {"Sn": {"coordination": 2.2, "bond_A": 2.287, "bader_charge_e": 0.44, "mean_born_charge_e": 1.85, "shift_against_O_pm_per_MV_per_cm": 0.83}, "Zr": {"coordination": 6.6, "bond_A": 2.138, "bader_charge_e": 2.67, "mean_born_charge_e": 5.31, "shift_against_O_pm_per_MV_per_cm": 0.58}, "O": {"coordination": 3.4, "bond_A": 2.14, "bader_charge_e": -1.34, "mean_born_charge_e": -2.69}}, "largest_shear_stress_that_the_held_shape_leaves_GPa": 0.4, "vacancies'_and_guest_anions'_sites": [{"what": "anion vacancy", "bonded_sites": ["Sn", "Zr", "Zr"], "nearest_dopant_A": 2.0, "nearest_vacancy_A": 2.9}, {"what": "anion vacancy", "bonded_sites": ["Sn", "Zr", "Zr"], "nearest_dopant_A": 2.1, "nearest_vacancy_A": 2.9}], "effective_polar_frequency_per_cm": 349, "ions'_part_of_the_permittivity_33": {"linear": 15.8, "between fields of ±1 MV/cm": 15.8}}}}, "changes": {"from": "ZrO2 with Sn on 3.12% of the cation sites, stress-free", "the polar phase's mean static permittivity": {"r²SCAN+rVV10": 2.1, "r²SCAN": 2.4, "PBEsol": 2.0, "LDA": 2.1, "HSE06": 1.8, "methods_agree_on_the_sign": "yes"}, "the polar phase's e33, in C/m²": {"r²SCAN+rVV10": -0.05, "r²SCAN": 0.04, "PBEsol": -0.06, "LDA": -0.16, "HSE06": 0.1, "methods_agree_on_the_sign": "no"}, "the polar phase's d33 with its plane clamped, in pm/V": {"r²SCAN+rVV10": -0.49, "r²SCAN": -0.14, "PBEsol": -0.55, "LDA": -0.9, "HSE06": 0.01, "methods_agree_on_the_sign": "too close to tell"}, "the tetragonal phase's mean static permittivity": {"r²SCAN+rVV10": -4.8, "r²SCAN": -8.4, "PBEsol": -7.8, "LDA": -2.8, "HSE06": -7.6, "methods_agree_on_the_sign": "yes"}, "the monoclinic phase's mean static permittivity": {"r²SCAN+rVV10": 0.3, "r²SCAN": 0.4, "PBEsol": 0.4, "LDA": 0.4, "HSE06": 0.4, "methods_agree_on_the_sign": "yes"}}, "r²SCAN+rVV10_structure_of_the_polar_phase": {"cell_A": [[10.563, 0.0, 0.0], [0.0, 10.11, 0.0], [0.0, 0.0, 10.179]], "fractional_positions": {"Sn": "0.0189 0.0116 0.9802", "Zr": "0.9804 0.9912 0.5049; 0.0058 0.7595 0.7568; 0.0132 0.7596 0.2504; 0.9823 0.4860 0.0010; 0.9820 0.4957 0.5007; 0.0136 0.2620 0.7458; 0.0102 0.2586 0.2597; 0.7628 0.9900 0.7502; 0.7700 0.9886 0.2436; 0.7367 0.7596 0.0020; 0.7336 0.7588 0.4998; 0.7632 0.4898 0.7511; 0.7639 0.4909 0.2488; 0.7336 0.2523 0.0005; 0.7317 0.2562 0.4979; 0.4821 0.9891 0.0013; 0.4858 0.9891 0.4978; 0.5138 0.7565 0.7499; 0.5150 0.7568 0.2514; 0.4877 0.4904 0.0021; 0.4827 0.4913 0.4990; 0.5155 0.2600 0.7482; 0.5153 0.2558 0.2501; 0.2701 0.9962 0.7457; 0.2638 0.9884 0.2543; 0.2362 0.7512 0.0058; 0.2298 0.7592 0.5053; 0.2621 0.4970 0.7509; 0.2616 0.4895 0.2509; 0.2433 0.2595 0.9943; 0.2326 0.2595 0.4992", "O": "0.8577 0.8518 0.8692; 0.8803 0.8532 0.6232; 0.8658 0.8556 0.3760; 0.8804 0.8443 0.1269; 0.9313 0.5859 0.8212; 0.8140 0.5898 0.5707; 0.9311 0.5886 0.3202; 0.8139 0.5835 0.0668; 0.8654 0.3500 0.8741; 0.8821 0.3564 0.6228; 0.8640 0.3550 0.3746; 0.8860 0.3496 0.1252; 0.9328 0.0877 0.7948; 0.8102 0.0870 0.5637; 0.9335 0.0881 0.3208; 0.8146 0.0885 0.0670; 0.6090 0.8913 0.8752; 0.6319 0.8930 0.6243; 0.6154 0.8916 0.3740; 0.6328 0.8931 0.1241; 0.6794 0.6565 0.8189; 0.5640 0.6589 0.5700; 0.6820 0.6567 0.3209; 0.5666 0.6569 0.0728; 0.6140 0.3938 0.8736; 0.6325 0.3932 0.6237; 0.6134 0.3925 0.3743; 0.6347 0.3900 0.1246; 0.6807 0.1586 0.8190; 0.5629 0.1597 0.5684; 0.6828 0.1580 0.3167; 0.5613 0.1580 0.0688; 0.3539 0.8612 0.8764; 0.3834 0.8575 0.6255; 0.3643 0.8525 0.3771; 0.3880 0.8543 0.1252; 0.4271 0.5947 0.8261; 0.3158 0.5929 0.5743; 0.4304 0.5874 0.3193; 0.3151 0.5841 0.0725; 0.3657 0.3586 0.8725; 0.3814 0.3579 0.6248; 0.3626 0.3549 0.3736; 0.3860 0.3543 0.1234; 0.4311 0.0949 0.8225; 0.3154 0.0902 0.5669; 0.4329 0.0873 0.3186; 0.3062 0.0875 0.0703; 0.1290 0.8947 0.6405; 0.1144 0.8940 0.3836; 0.1473 0.8729 0.1382; 0.1771 0.6686 0.8229; 0.0634 0.6607 0.5754; 0.1810 0.6537 0.3296; 0.0691 0.6458 0.0768; 0.1177 0.3958 0.8748; 0.1331 0.3958 0.6245; 0.1127 0.3935 0.3756; 0.1333 0.3701 0.1245; 0.1792 0.1577 0.8207; 0.0649 0.1631 0.5641; 0.1804 0.1588 0.3166"}}, "run_times": ["one phase's search with PET-MAD, and its r²SCAN+rVV10 relaxations in our DFT code, 6 runs (96 atoms): 165 to 406 s each on 8 vCPUs (AMD EPYC).", "r²SCAN+rVV10 single points in our DFT code with a vacancy on each distinct site, and relaxations with steps from PET-MAD, 6 runs (94 to 95 atoms): 1,472 to 3,264 s each on 8 vCPUs (AMD EPYC).", "r²SCAN+rVV10 relaxations and responses to fields and strains, for 3 phases, in our DFT code (94 atoms): 295 s on one H200.", "the phases relaxed again in r²SCAN, in our DFT code, with steps from PET-MAD (94 atoms): 603 s on 8 vCPUs (AMD EPYC).", "r²SCAN relaxations and responses to fields and strains, for 3 phases, in our DFT code (94 atoms): 98 s on one H200.", "the phases relaxed again in PBEsol, in our DFT code, with steps from PET-MAD (94 atoms): 416 s on 8 vCPUs (AMD EPYC).", "PBEsol relaxations and responses to fields and strains, for 3 phases, in our DFT code (94 atoms): 115 s on one H200.", "the phases relaxed again in LDA, in our DFT code, with steps from PET-MAD (94 atoms): 404 s on 8 vCPUs (AMD EPYC).", "LDA relaxations and responses to fields and strains, for 3 phases, in our DFT code (94 atoms): 73 s on one H200.", "HSE06 relaxations and responses to fields and strains, for 3 phases, in our DFT code (94 atoms): 420 s on one H200."]}